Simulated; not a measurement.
{"formula": "Ba5In4Te4S7", "space_group": "Imm2", "property": "relaxed structure and ground state", "method": {"name": "PBEsol", "program": "VASP 6.6.1", "in_general": "The crystal is relaxed with density functional theory in VASP, a plane-wave PAW code, using PBEsol, a GGA functional, with spin. DFT starts from a learned potential's guess (PET-MAD or PET-OMat) where that lies near the starting structure, and from the starting structure too where the guess goes far. A few collinear magnetic orders are tried wherever a moment survives, and the relaxation keeps the starting symmetry unless such an order lowers it. All this is at 0 K, for perfectly ordered crystals, without zero-point energy, spin–orbit coupling, a Hubbard U or long-range dispersion forces. VASP gives the energies, forces and stresses, and our own optimiser moves the atoms and the cell, with the stress corrected for the finite cutoff.", "caveats": ["Spin–orbit coupling, which is left out, may narrow this gap. In our tests on 257 tellurides, pooled over methods from PBE and r²SCAN to hybrids and G₀W₀, it took 0.2 eV off the gap in the median, and up to 0.6."]}, "structure": {"cell": {"a": 4.357, "b": 38.72, "c": 7.298}, "sites": [["Ba", "2a", 0, 0, 0], ["Ba", "4d", 0, 0.1135, 0.1496], ["Ba", "4d", 0, 0.1843, 0.6481], ["In", "4d", 0, 0.3018, 0.6246], ["In", "4d", 0, 0.4455, 0.007], ["Te", "4d", 0, 0.0904, 0.6507], ["Te", "4d", 0, 0.2414, 0.0484], ["S", "2b", 0, 0.5, 0.1843], ["S", "4d", 0, 0.3419, 0.881], ["S", "4d", 0, 0.3484, 0.3934], ["S", "4d", 0, 0.4475, 0.6699]], "relaxed_in": "PBEsol", "starting_structure": "a measured one from the Crystallography Open Database", "before_relaxation": {"space_group": "Imm2", "cell": {"a": 4.376, "b": 39.11, "c": 7.345}, "sites": [["Ba", "2a", 0, 0, 0], ["Ba", "4d", 0, 0.1141, 0.1521], ["Ba", "4d", 0, 0.1851, 0.652], ["In", "4d", 0, 0.3017, 0.6329], ["In", "4d", 0, 0.4457, 0.0138], ["Te", "4d", 0, 0.0891, 0.6554], ["Te", "4d", 0, 0.2405, 0.0737], ["S", "2b", 0, 0.5, 0.1836], ["S", "4d", 0, 0.3414, 0.8857], ["S", "4d", 0, 0.3464, 0.3995], ["S", "4d", 0, 0.4477, 0.6741]]}}, "values": {"volume_Å3_per_atom": 30.78, "density_g_per_cm3": 5.07, "formation_energy_eV_per_atom": -1.321, "band_gap_eV": 1.21, "least_direct_gap_eV": 1.21, "magnetic_order": "none"}, "measured": ["Measured at an unlisted temperature: a = 4.376 Å, b = 39.110 Å and c = 7.345 Å (Tan et al., Dalton Transactions, 2015; COD 7034476). The relaxed volume is 2.1% smaller. In the measured cell, the relaxed fractional coordinates put every atom within 0.15 Å of its measured place."], "notes_on_the_results": {"notes": ["Relaxed Ba₅In₄Te₄S₇: space group Imm2, 20 atoms in the primitive cell, 30.78 Å³ per atom, 5.07 g/cm³", "Neighbours: Ba1 has 6 S (2 at 3.17 and 4 at 3.23 Å) [BaS₆ trigonal prism]. Ba2 has 6 S (2 at 3.22, 2 at 3.23 and 2 at 3.25 Å) and 2 Te at 3.75 and 3.76 Å. Ba3 has 4 S at 3.09 Å and 4 Te (1 at 3.63, 1 at 3.66 and 2 at 3.68 Å). In1 has 2 S at 2.43 and 2.47 Å (93° apart) and 2 Te at 2.80 Å [InS₂Te₂, with angles of 93, 102, 107 and 122°]. In2 has 2 S at 2.46 and 2.47 Å (120° apart) and 2 Te at 2.79 Å [InS₂Te₂ tetrahedron, angles 103 to 120°]. Te1 and Te2 have 2 In at 2.79 to 2.80 Å (102 to 103° apart) and 3 Ba at 3.63 to 3.76 Å. S1 has 2 In at 2.47 Å (117° apart) and 2 Ba at 3.17 Å. S2, S3 and S4 have 1 In at 2.43 to 2.47 Å and 4 Ba at 3.09 to 3.25 Å. The shortest Ba–In distance is 3.94 Å.", "Formation energy: −1.321 eV per atom, from bcc Ba (space group Im-3m), tetragonal In (space group I4/mmm), trigonal Te (space group P3_121) and orthorhombic S₈ (space group Fddd).", "Magnetism: no moments survive from a start with parallel spins.", "Band gap (PBEsol): 1.21 eV, direct, at Γ. The valence bands are as high at the zone-boundary point k = (0, 1, 0), to within 0.01 eV. Spin–orbit coupling, which is left out, may narrow this gap. In our tests on 257 tellurides, pooled over methods from PBE and r²SCAN to hybrids and G₀W₀, it took 0.2 eV off the gap in the median, and up to 0.6. Here k is in the reciprocal axes of the conventional cell."]}, "run_times": {"this_calculation": ["VASP, PBEsol single point, 2 runs (20 atoms): 1.7 min (15 k-points, spin-polarised, light settings) and 4.2 min (48 k-points) on 32 vCPUs (AMD EPYC).", "The learned potential PET-OMat, finite-difference Hessian to precondition DFT's relaxation (20 atoms): 9 s on 4 vCPUs (Intel Xeon).", "VASP, PBEsol relaxation (20 atoms, 15 k-points, 4 steps): 4.7 min on 32 vCPUs (AMD EPYC).", "VASP, PBEsol single point with band energies (20 atoms, 36 k-points, bands at 46 k-points): 8.8 min on 32 vCPUs (AMD EPYC).", "Together these used 10 vCPU-hours."]}}